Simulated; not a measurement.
{"formula": "AgFeBr4", "space_group": "P-42c", "property": "refractive index and optical absorption", "method": {"name": "r²SCAN+U+rVV10 by independent particles, moved to HSE06's gap, without excitons, local fields, phonons or spin–orbit coupling", "program": "dft", "known_error": "We have no test on magnets, and in our tests on 54 other crystals with direct gaps over 1.2 eV, it missed the refractive index measured below the gap by 3% on average."}, "notes": ["In a magnet one shift for all transitions is crude, and those within an ion's own shell, which colour many such crystals, are missing.", "The onsets share the error of HSE06's gap. In our tests on 44 magnetic insulators of 3d metals, HSE06 missed the measured gap, mostly an edge of absorption, by 0.7 eV on average, and was usually too wide.", "The remaining notes are on the crystal's structure and ground state.", "In our tests on five chlorides and bromides, the gap in r²SCAN with a U was up to 1.5 eV too narrow.", "r²SCAN+U+rVV10 can choose the wrong magnetic order, or give one to a crystal that really has none."], "caution": "The crystal's structure or ground state is in some doubt; see the notes after the results.", "values": {"refractive_index_at_long_wavelengths": 2.03, "electronic_permittivity": 4.13, "refractive_index_at_589_nm": 2.24, "refractive_index_at_589_nm_by_polarisation": {"across c": 2.21, "along c": 2.3}, "birefringence_at_long_wavelengths": 0.039, "birefringence_at_589_nm": 0.091, "abbe_number": null, "onset_of_direct_absorption_at_1_per_μm_eV": 2.67, "onset_above_band_gap_eV": 0.14, "onset_of_direct_absorption_at_10_per_μm_eV": 2.74, "direct_absorption_at_589_nm_per_μm": 0, "efficiency_of_an_ideal_solar_cell_0.5_μm_thick_by_direct_absorption_percent": 9.0}, "structure": {"cell": {"a": 5.794, "c": 11.199}, "sites": [["Ag", "2e", 0, 0, 0], ["Fe", "2b", 0.5, 0, 0.25], ["Br", "8n", 0.2568, 0.2769, 0.6334]], "relaxed_in": "r²SCAN+U+rVV10 (U = 2.5 eV on Fe)", "starting_structure": "a calculated one from the Alexandria database"}, "ground_state": {"method": "r²SCAN+U+rVV10", "program": "dft", "energy_above_hull_meV_per_atom": 40, "magnetic_order": "antiferromagnetic"}, "notes_on_the_results": {"notes": ["Every transition is moved up by 0.83 eV, which makes the least direct gap 2.62 eV, as in HSE06. The band gap in HSE06 is 2.53 eV, and without phonons nothing is absorbed between the two.", "The transition across r²SCAN+U+rVV10's least direct gap, at M, is weak: its Kane energy 2|p|²/m is 0.02 eV, as a mean over polarisations (0.03 across c and 0.00 along c). No transition at that point up to 3.0 eV higher has a mean Kane energy of 1 eV.", "The polarisations' onsets lie close together: their spread, from where one reaches 1 per μm to where all do, is 0.01 eV.", "Up to 10 eV, the mean ε₂, smoothed by 0.1 eV, has peaks of 6.1 at 2.9 eV, 2.4 at 5.8 eV, 2.7 at 6.7 eV and 4.9 at 9.0 eV.", "The mean index rises by 0.3708 from 656 to 486 nm, for an Abbe number of 3.4, which doesn't count, since the crystal absorbs at or near those wavelengths.", "Sunlight (AM1.5G) offers 5.8 mA/cm² above the band gap of 2.53 eV, of which a film 500 nm thick on a mirror, with no reflection at its front, absorbs 4.4 by direct transitions. With only the radiative loss of a perfect absorber with that gap, a film's efficiency would be 9.0%.", "The remaining notes are on the crystal's structure and ground state.", "Another structure of this formula, one from the Materials Project in space group P2_1/c, lies 15 meV per atom below the crystal."]}, "run_times": {"this_property": ["HSE06 single point with band energies (12 atoms, 18 k-points, bands at 8 k-points, spin-polarised): 67 s on 16 vCPUs (Intel Xeon).", "r²SCAN+U+rVV10 single point with independent-particle optics (12 atoms, 100 k-points, 50-point k-mesh for the optics, 139 bands, k·p interpolation between the k-points, spin-polarised): 37 s on 16 vCPUs (AMD EPYC).", "r²SCAN+U+rVV10 single point with independent-particle optics (12 atoms, 100 k-points, 1 k-point for the optics, 34 empty bands, spin-polarised): 42 s on 16 vCPUs (AMD EPYC).", "Together these used 39 vCPU-minutes."]}}